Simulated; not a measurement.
{"formula": "GeTe", "space_group": "R3m", "property": "point defect", "of": {"defect": "Si on Ge's site"}, "method": {"name": "DD-RSH-CAM supercell at one k-point, with the atoms relaxed from where r²SCAN+rVV10 left them after a search in PBEsol, and corrected for its size, with r²SCAN+rVV10's changes of energy in a larger supercell of 100 atoms", "program": "VASP 6.6.1, with our DFT code for the band gap and the permittivities, and pydefect 0.10.1 for the correction", "known_error": "This sort of defect wasn't checked systematically, but donors' levels deeper than 0.1 eV were 0.4 eV from measured ones on average, and anion vacancies' 0.2 eV; those tests had no larger supercell and no relaxation in the hybrid. This method failed a later check on impurities in Ge, which was that check's only host with a gap under 1 eV. It missed 3 of 7 measured levels, and we allowed at most a fifth. With each missed one put at a band edge, it was off by 30% of the gap on average, and a guess of mid-gap by 38%. That leaves out 23 more, which it hadn't settled or hadn't been run for."}, "notes": ["Charges from +2 to −2 were calculated, in a supercell of 50 atoms whose images lie 10.8 Å apart. There, at one mean-value k-point, away from Γ, VASP relaxed 26 defect structures with PBEsol, and then, with r²SCAN+rVV10, the best at each charge that the defect held. A relaxation stops, often at its first step in the second functional, once it is predicted to gain under 4 meV more in the first or 8 meV in the second, and that gain is counted. One that runs out of steps may have up to 50 meV left. The size correction (after Kumagai and Oba) uses a static permittivity of 39 to 104 by axis.", "An electron that might trap itself beside it wasn't sought. Only the nearest neighbours are listed, so longer bonds may be left out.", "The remaining notes are on the crystal's structure and ground state.", "A real form can lie above another if it is made at high pressure or temperature. DFT can also misrank two forms, as r²SCAN puts rutile above anatase, and hcp Co above bcc.", "Without spin–orbit coupling, a narrow gap in r²SCAN+rVV10 of a compound of Sb, Te, Hg or Tl can be too wide as well as too narrow."], "caution": "The crystal's structure or ground state is in some doubt; see the notes after the results.", "structure": {"cell": {"a": 4.172, "c": 10.81}, "sites": [["Ge", "3a", 0, 0, 0], ["Te", "3a", 0, 0, 0.4677]], "relaxed_in": "r²SCAN+rVV10", "starting_structure": "a calculated one from the Materials Project"}, "values": {"host_band_gap_eV": 0.56, "stable_charges": [0], "transition_levels": []}, "ground_state": {"method": "r²SCAN+rVV10", "program": "our DFT code", "energy_above_hull_meV_per_atom": 24, "magnetic_order": "none"}, "notes_on_the_results": {"notes": ["VASP then relaxed the perfect cell and three of the defect's structures in DD-RSH-CAM, on the same lattice but without dispersion forces. The perfect cell's atoms moved by up to 0.01 Å, which gained 0.01 eV, and the defect's structures were given the same moves beforehand. The valence-band top is the perfect cell's highest level, moved by r²SCAN's step from its k-point to the true top, and the gap of 0.6 eV is DD-RSH-CAM's by our DFT code. These values leave out spin–orbit coupling, which narrows the ground state's gap by 0.08 eV. DD-RSH-CAM's share of exact exchange falls from 100% at short range to 3% at long range, which is the inverse of the crystal's electronic permittivity, and is half way between at 0.4 Å.", "With r²SCAN+rVV10, VASP also relaxed the states that are stable or nearly so in a larger supercell, of 100 atoms whose images lie 14.0 Å apart, and corrected them likewise. That changed their energies by −0.01 eV at 0 and +0.03 eV at −1. DD-RSH-CAM wasn't run in that cell, and its energies at those charges are given the same changes.", "The defect is neutral at every Fermi level, with no level found in the gap. No positive state was found to be stable in the gap. No negative state was found to be stable in the gap (though the crossing (0/−1) lies only 0.37 eV inside the conduction band).", "Counting from the valence-band top, the study from r²SCAN+rVV10's energies, in HSE06's gap of 0.7 eV, has no level in the gap.", "At a charge of 0, it has 6 Te at 2.72 to 3.21 Å, where Ge had 6 Te at 2.81 to 3.24 Å.", "The defect's own relaxation in DD-RSH-CAM gained 0.00 eV at 0, 0.00 eV at −1 and 0.01 eV at −2.", "The functionals r²SCAN+rVV10, HSE06 and DD-RSH-CAM agree that this defect stays neutral, with no donor or acceptor level. These results aren't independent: each hybrid starts from r²SCAN+rVV10's structures and spins and tries no other charge, and r²SCAN+rVV10 takes HSE06's band edges.", "Across a series of dopants on Ge's site in this crystal, r²SCAN+rVV10 and HSE06 agree on the trend of the levels that both give as values. Among 13 dopants, 33 pairs of those levels have the same charges and lie at least 5% of the gap apart in some functional, and both put 33 of these pairs in the same order. That leaves out any level that one of them doesn't settle, on which they may agree less. On whether a dopant can turn positive, negative, both or neither anywhere in the gap, they agree for 17 of the 21 whose stable charges both give. DD-RSH-CAM has too few of those levels to be compared.", "The remaining notes are on the crystal's structure and ground state.", "The crystal lies 24 meV per atom above another structure of this formula, one from Alexandria in space group R-3m, whose strongest bonds, judged by their lengths, form layers."]}, "run_times": {"this_property": ["Our DFT code, r²SCAN DFPT permittivity and Born charges with their ground state (2 atoms, 9×9×9 k-mesh, 18×18×18 k-mesh for the density and further k-points of its own for the field's response): 2.1 min on 4 vCPUs (Intel Xeon 6975P-C).", "Our DFT code, RPA@r²SCAN dielectric matrix at one q-point with its ground state (2 atoms, 2×2×2 k-mesh, 488 empty bands, 150 eV screening cutoff): 3 s on 4 vCPUs (AMD EPYC).", "Our DFT code, DD-RSH-CAM single point (2 atoms, 7×7×7 k-mesh): 14 s on 16 vCPUs (AMD EPYC).", "Our DFT code, DD-RSH-CAM's screened stand-in single point with band energies (2 atoms, 7×7×7 k-mesh, bands at 8 k-points): 44 s on 16 vCPUs (AMD EPYC).", "Our DFT code, r²SCAN single point, 2 runs (2 atoms): 4 s (9×9×9 k-mesh) and 7 s (196 k-points) on 4 vCPUs (Intel Xeon).", "Our DFT code, r²SCAN single point with band energies, 4 runs (2 atoms): from 4 s (432 k-points, bands at 45 k-points) to 12 s (432 k-points, bands at 249 k-points) on 4 vCPUs, summing to 24 s.", "Our DFT code, HSE06 single point with band energies (2 atoms, 7×7×7 k-mesh, bands at 8 k-points): 24 s on 16 vCPUs (AMD EPYC).", "Our DFT code, r²SCAN DFPT Γ-point phonons, permittivity and Born charges with their ground state (2 atoms, 9×9×9 k-mesh, 18×18×18 k-mesh for the density and further k-points of its own for the field's response): 2.0 min on 4 vCPUs (AMD EPYC).", "pydefect, finite-size charge corrections, 28 runs: 1 to 6 s each on 4 vCPUs (AMD EPYC), summing to 82 s.", "Its runs, timed or not, include those on the perfect crystal, and the semilocal search for the defect's structures."]}}